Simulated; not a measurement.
{"formula": "La8CoAg2", "space_group": "C2/m", "property": "magnetic ground state among collinear orders", "method": {"name": "r²SCAN", "program": "dft", "known_error": "On metals of V to Ni other than oxides and halides in our tests, it told rightly whether a magnet has a net moment or is an antiferromagnet in 82 of 96, made strong magnets' net moments 14% too large on average, and gave moments to 13 of 22 that have no magnetic order. Its competing phases and elements may have used any of our builds. Put on one zero, their energies agreed within 0.13 meV per atom in nine of ten, but about one magnetic run in fifty ended in another state."}, "notes": ["The moments are spins alone, and a site's is that within a sphere whose radius is about 0.4 of its atom's shortest bond.", "A label such as La2 counts that element's sites, in the structure's order.", "r²SCAN puts the magnetic metals Cr, Fe and Co too low in energy beside many of their compounds, so one that has been made can seem unstable, most of all where that element is among its competing phases.", "Plain r²SCAN's moments in the antiferromagnetic metals that we tested were about right where the measured ones are large, but 1 to 2 μB too high where those are about 2 μB or less. Plain r²SCAN also gives moments, small or large, to many metals that have no magnetic order."], "caution": "Some of these results are doubtful; see the notes after them.", "structure": {"cell": {"a": 19.392, "b": 5.356, "c": 7.068, "beta": 113.38}, "sites": [["La", "4i", 0.0871, 0, 0.7213], ["La", "4i", 0.1643, 0, 0.3236], ["La", "4i", 0.2976, 0, 0.9156], ["La", "4i", 0.4808, 0, 0.7621], ["Co", "2a", 0, 0, 0], ["Ag", "4i", 0.33, 0, 0.3866]], "relaxed_in": "r²SCAN", "starting_structure": "a calculated one from the Alexandria database"}, "values": {"magnetic_order": "antiferromagnetic", "kind_of_order_is_decided_in_this_method": true, "net_moment_μB_per_formula_unit": 0.0, "site_moments_μB": {"La2": [0.03, -0.03], "La4": [0.05, -0.05], "Co": [1.58, -1.58]}, "list_of_orders": [{"order": "the ground state's order (spins opposed in none of the Co–Co pairs at 5.36 Å, none at 7.07 Å and all at 9.84 Å)", "energy_meV_per_magnetic_atom": -9.1}, {"order": "parallel spins", "energy_meV_per_magnetic_atom": 0}, {"order": "spins opposed in all of the Co–Co pairs at 5.36 Å, none at 7.07 Å and half at 9.84 Å", "energy_meV_per_magnetic_atom": 1.4}, {"order": "spins opposed in none of the Co–Co pairs at 5.36 Å, all at 7.07 Å and none at 9.84 Å", "energy_meV_per_magnetic_atom": 16.5}]}, "ground_state": {"method": "r²SCAN", "program": "dft", "energy_above_hull_meV_per_atom": 37}, "notes_on_the_results": {"notes": ["By their coarse meshes of k-points, the list's energies can be several meV off.", "Spins are parallel out to 8.87 Å, and opposed in all of the Co–Co pairs at 9.84 Å and in all at 10.06 Å. The spins form alternating (100) layers, 8.9 Å apart.", "This is the lowest state found from seven collinear starts. The list's distances and energies, per Co, are from rougher runs with fewer k-points, on the structure relaxed from parallel spins. With the full k-points, and relaxed only where that promised a gain, this state lies 9.5 meV per Co below parallel spins. Relaxing this order promised next to no gain, so its structure is the one to which the parallel start relaxed. The list leaves out further states, from +22 up."]}}